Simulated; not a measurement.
{"fragment": "OH", "formula": "HO", "covered_by": "F*, 8 in the cell, or 7.1 a nm²", "face": "Mo(110)", "about": "Part of a network of reactions for the thermal atomic layer deposition of Mo on itself. The slab was cut from the crystal at rev-vdW-DF2's lattice (a = 3.149 Å), and is 6.7 Å thick, with its lowest 50% of atoms held. In rev-vdW-DF2's tests of this slab with Cl, CO and an adatom, a finer k-mesh than the energies' moved an energy of adsorption by up to 0.03 eV (1.5%), a wider cell (where the site was the same) by 0.02 eV (0.8%), and more held layers by 0.02 eV (0.9%), where the percentages are of those energies' mean size. ", "method": "Plane-wave PAW DFT in our DFT code. rev-vdW-DF2 made the structures and vibrations, from starts that learned potentials proposed, and r²SCAN+rVV10, optB88-vdW and RPBE are single points on those structures. optB88-vdW is close kin to rev-vdW-DF2, so their agreement shows little. RPBE has no dispersion, so it binds large fragments too weakly, to the slab and to each other. A star marks what is adsorbed. Energies are electronic, with no zero-point energy unless they say so. PET-MAD ran with D3 dispersion. The slab is Mo64, with its lowest 32 atoms held, in a cell of 1.12 nm² by 22.5 Å, with a dipole correction. Its k-mesh is 2×2 shifted for structures and 3×3 for energies, which are extrapolated from a Gaussian smearing of 0.2 eV. Each energy had a search for lower electronic states. rev-vdW-DF2's also tested for a magnet, and the other methods have spin only where it found one. In a bond or a structure the slab's atoms are marked (s) and the layer's (l), and z is from the slab's highest atom under the layer alone. Atoms count as bonded within 1.22 times the sum of their covalent radii plus 0.1 Å, and hollows of different stacking aren't told apart. Wavenumbers are with the slab held still, so by the reduced mass the stretch of a bond to one of its atoms is too low, by up to about half where that atom is much the lighter. The layer is held still too, so the stretch of a heavy atom's bond to one of its light atoms can be several times too low. The layer's copies are spectators, and whatever the equation names is added to them. Every structure has that same count, which stay whole on the slab but are arranged anew, and its energy is taken against the layer alone, as its own search arranged it, which needn't be the lowest way. What is added can squeeze the spectators into the rest of a small cell, which can cost more than on a wide face at this coverage. Only a metal atom that is added, bare or in a complex, may bond to spectators, and not if one of its ligands is their like. Any other bond to one counts as another species, and so as another step. Whether such a layer would form, or last at a process's temperature, isn't tested here.", "the_layer_alone_in_rev-vdW-DF2": {"copies_by_their_bonds": {"F to 2 Mo": 8}}, "known_errors": ["Against 9 binding energies of H, O and small molecules on Ru, Rh and Ir, derived from measurements, the mean absolute error was 0.33 eV (29% of the mean size) in rev-vdW-DF2, 0.49 (43%) in r²SCAN+rVV10, 0.33 (29%) in optB88-vdW and 0.29 (25%) in RPBE. In rev-vdW-DF2, all of them were too strong. RPBE's error is mostly that of NH₃ and two alkanes, which it binds too weakly or not at all. In rev-vdW-DF2, 7 differences between them of over 0.2 eV (0.61 on average) were 25% off, and 100% had the right sign. So rev-vdW-DF2 missed our pass mark (0.2 eV and 25%, with differences under 50% off and 85% right in sign). Trends between faces are barely tested. No measured case had a halogen, a precursor or a large ligand, or was on Mo or a compound.", "That check is of clean faces. Among spectators only two values were checked, water's binding among O on Ru and CO's barrier to burning among O on Rh (with 0.44 of a layer, against the measured 0.5), and the mean absolute error was 0.18 eV (20% of the mean size) in rev-vdW-DF2, 0.33 (37%) in r²SCAN+rVV10, 0.18 (21%) in optB88-vdW and 0.27 (30%) in RPBE. These are too few for a pass.", "A lower arrangement may exist. A fragment that is no step's reactant has seldom had such a start.", "Of 161 random states and tops on covered faces, a search twice as long from another seed found one lower by over 0.1 eV for 29 (18%), by 1.12 eV at most, and only a higher one for 25. It found one for 1 of the 2 that had none.", "In 14 random cases with no spin in the narrower cells, VASP's r²SCAN+rVV10 gave the saddles' heights over their two ends within 0.008 eV of this program's on average (1.0% of their mean size), and 0.04 eV at worst."], "search": "The learned potential PET-MAD relaxed 72 starts, and then 32 changes to the lowest. Another learned potential relaxed the lowest again. DFT relaxed 5 of the proposed structures.", "reaction": "H2O(g) → OH* + 0.5 H2(g)", "its_energy_eV": {"covered": {"rev-vdW-DF2": -1.2, "r²SCAN+rVV10": -1.43, "optB88-vdW": -1.24, "RPBE": -0.58, "range": "0.85 eV, 76% of their mean size (0.23 eV without RPBE)", "signs": "agree"}, "clean": {"rev-vdW-DF2": -1.41, "r²SCAN+rVV10": -1.56, "optB88-vdW": -1.47, "RPBE": -0.88}}, "rise_from_the_clean_face_eV": {"rev-vdW-DF2": 0.21, "r²SCAN+rVV10": 0.13, "optB88-vdW": 0.23, "RPBE": 0.3, "range": "0.17 eV, 78% of their mean size (0.10 eV without RPBE)", "signs": "agree"}, "in_rev-vdW-DF2": {"bonded": "O to 3 Mo", "bonded_on_the_clean_face": "O to 3 Mo", "bonds_to_the_slab_Å": {"O1–Mo(s)": [2.12, 2.17, 2.18]}, "own_bonds_Å": {"O1–H2": 0.98}, "bader_charge_e": -0.56, "bader_charges_e": {"O1": -1.16, "H2": 0.6}, "work_function_eV": {"the_layer_alone": 5.54, "with_it": 5.11}, "wavenumbers_cm-1": "282 297 465 583 678 3589", "to_the_nearest_spectators_Å": ["O1–F(l) 2.64", "O1–F(l) 2.83", "O1–F(l) 2.95"], "structure_Å": "O1 0.00 0.00 1.42; H2 -0.08 0.07 2.39; Mo(s) 1.37 0.99 0.03; Mo(s) -1.28 0.90 -0.02; Mo(s) -0.46 -1.66 0.09; F(l) 2.64 0.03 1.44; F(l) -2.68 0.87 1.60; F(l) 0.19 -2.94 1.65"}, "run_times": ["a search for a fragment's layers with the learned potential PET-MAD (90 atoms): 5,253 s on 16 vCPUs (AMD EPYC).", "anneals by molecular dynamics, and relaxations with a learned potential, and not DFT (72 atoms): 98 s on one shared H100.", "relaxations with a learned potential, and not DFT, 2 runs (72 to 74 atoms): 1 to 3 s each on one shared H100.", "rev-vdW-DF2 relaxation of a slab in our DFT code, 9 runs (72 to 74 atoms): 40 to 185 s each on 16 vCPUs (AMD EPYC, Intel Xeon).", "rev-vdW-DF2 single point on a slab in our DFT code, with a search for lower electronic states, 3 runs (72 to 74 atoms): 21 to 308 s each on 16 vCPUs (AMD EPYC, Intel Xeon).", "a search for a fragment's poses with the learned potential PET-MAD (66 atoms): 62 s on 16 vCPUs (AMD EPYC).", "a search for a fragment's poses among spectators with the learned potential PET-MAD (74 atoms): 296 s on 16 vCPUs (Intel Xeon).", "r²SCAN+rVV10 single point on a slab in our DFT code, with a search for lower electronic states, 2 runs (72 to 74 atoms): 111 to 288 s each on 16 vCPUs (AMD EPYC, Intel Xeon).", "optB88-vdW single point on a slab in our DFT code, with a search for lower electronic states, 2 runs (72 to 74 atoms): 48 to 62 s each on 16 vCPUs (AMD EPYC, Intel Xeon).", "RPBE single point on a slab in our DFT code, with a search for lower electronic states, 2 runs (72 to 74 atoms): 32 to 175 s each on 16 vCPUs (AMD EPYC, Intel Xeon).", "rev-vdW-DF2 force constants of an adsorbate by finite differences in our DFT code (74 atoms): 170 s on 16 vCPUs (AMD EPYC)."]}